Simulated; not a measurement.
{"formula": "AlTi4N3", "space_group": "P6_3/mmc", "property": "relaxed structure and ground state", "method": {"name": "PBEsol", "program": "dft", "in_general": "The crystal is relaxed with density functional theory in a plane-wave PAW code, using PBEsol, a GGA functional, with spin. DFT starts from a learned potential's guess (PET-MAD or PET-OMat) where that lies near the starting structure, and from the starting structure too where the guess goes far. A few collinear magnetic orders are tried wherever a moment survives, and the relaxation keeps the starting symmetry unless such an order lowers it. All this is at 0 K, for perfectly ordered crystals, without zero-point energy, spin–orbit coupling, a Hubbard U or long-range dispersion forces."}, "structure": {"cell": {"a": 2.963, "c": 23.261}, "sites": [["Al", "2c", "1/3", "2/3", 0.25], ["Ti", "4e", 0, 0, 0.154], ["Ti", "4f", "1/3", "2/3", 0.0538], ["N", "2a", 0, 0, 0], ["N", "4f", "1/3", "2/3", 0.6054]], "relaxed_in": "PBEsol", "starting_structure": "a measured one from the Crystallography Open Database", "before_relaxation": {"space_group": "P6_3/mmc", "cell": {"a": 2.991, "c": 23.396}, "sites": [["Al", "2c", "1/3", "2/3", 0.25], ["Ti", "4e", 0, 0, 0.1547], ["Ti", "4f", "1/3", "2/3", 0.0542], ["N", "2a", 0, 0, 0], ["N", "4f", "1/3", "2/3", 0.605]]}}, "values": {"volume_Å3_per_atom": 11.05, "density_g_per_cm3": 4.89, "formation_energy_eV_per_atom": -1.627, "band_gap_eV": 0.0, "magnetic_order": "none"}, "measured": ["Measured at an unlisted temperature: a = 2.991 Å and c = 23.396 Å (Rawn et al., Materials Research Bulletin 35, 1785, 2000; COD 1526338). The relaxed volume is 2.4% smaller. In the measured cell, the relaxed fractional coordinates put every atom within 0.02 Å of its measured place."], "notes_on_the_results": {"notes": ["Relaxed AlTi₄N₃: space group P6_3/mmc, 16 atoms in the primitive cell, 11.05 Å³ per atom, 4.89 g/cm³", "Neighbours: Al has 6 Ti at 2.81 Å and 6 Al at 2.96 Å [anticuboctahedron]. Ti1 has 3 N at 2.05 Å, 3 Al at 2.81 Å and 9 Ti (3 at 2.89 and 6 at 2.96 Å). Ti2 has 6 N (3 at 2.09 and 3 at 2.12 Å) and 12 Ti (3 at 2.89, 6 at 2.96 and 3 at 3.03 Å) [TiN₆ octahedron]. N1 has 6 Ti at 2.12 Å. N2 has 6 Ti (3 at 2.05 and 3 at 2.09 Å).", "Formation energy: −1.627 eV per atom, from fcc Al (space group Fm-3m), ω-Ti (space group P6/mmm; PBEsol puts this form 14 meV per atom lower than hcp Ti) and N₂ molecules.", "Magnetism: no moments. No lower state came from starting with parallel spins.", "Band gap (PBEsol): none, as the valence and conduction bands overlap, by at least 0.35 eV. The density of states at the Fermi level, averaged over about 0.1 eV, is 0.15 per eV per atom."]}, "run_times": {"this_calculation": ["PBEsol single point, 5 runs (16 atoms): from 5 s (288 k-points, light settings) to 21 s (288 k-points, spin-polarised, light settings) on 4 vCPUs (AMD EPYC), summing to 53 s.", "PBEsol relaxation (16 atoms, 294 k-points, 6 steps): 96 s on 4 vCPUs (Intel Xeon).", "PBEsol single point with band energies, 2 runs (16 atoms, 338 k-points): 8 s (bands at 122 k-points) and 9 s (bands at 363 k-points) on 16 vCPUs.", "PBEsol single point with band energies, 2 runs (16 atoms, 338 k-points): 7 s (bands at 28 k-points) and 8 s (bands at 24 k-points) on 4 vCPUs (AMD EPYC).", "Together these used 15 vCPU-minutes."]}}